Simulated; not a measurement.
{"formula": "AlO(OH)", "space_group": "Pmn2_1", "property": "the elastic constants, and the bulk, shear and Young's moduli", "method": {"name": "small strains, starting from the crystal as relaxed in AM05", "program": "VASP 6.6.1", "run_in": "AM05", "as_run": ["VASP strained the relaxed crystal, in AM05."], "in_general": "The cell is strained slightly along each independent direction, its atoms are relaxed, and the elastic constants are read from the stresses, in the ground state's own method and magnetic order. The moduli are Hill's means for a dense polycrystal at 0 K. They say how a perfect crystal gives at first, and nothing of when it yields or breaks. Our DFT code, VASP or ABINIT gives the forces and stresses, and our own scripts fit the constants to them. Outside our DFT code they also relax the atoms, and they correct VASP's stress for its cutoff."}, "notes": ["VASP strained the relaxed crystal, in AM05."], "values": {"bulk_modulus_in_GPa": 171, "shear_modulus_in_GPa": 147, "Young's_modulus_in_GPa": 343}, "structure": {"cell": {"a": 2.842, "b": 4.198, "c": 4.714}, "sites": [["Al", "2a", 0, 0.2318, 0], ["O", "2a", 0, 0.0064, 0.3468], ["O", "2a", 0, 0.495, 0.6446], ["H", "2a", 0, 0.2877, 0.512]], "relaxed_in": "AM05", "starting_structure": "a measured one from the Crystallography Open Database"}, "notes_on_the_results": {"notes": ["Elastic constants in GPa (atoms relaxed under strains of about 1%, x along a and y in the plane of a and b): C₁₁ = 410, C₁₂ = 71.2, C₁₃ = 90.9, C₂₂ = 352, C₂₃ = 49.0, C₃₃ = 361, C₄₄ = 180, C₅₅ = 128, C₆₆ = 131.", "A polycrystal, by Hill's mean: bulk modulus 171 GPa, shear modulus 147 GPa, Young's modulus 343 GPa, Poisson's ratio 0.16."]}, "run_times": {"this_calculation": ["The learned potential PET-OMat, finite-difference Hessian to precondition DFT's relaxation, 7 runs (8 atoms): 11 s each on 4 vCPUs (AMD EPYC), summing to 77 s.", "VASP, AM05 relaxation in a fixed cell for the elastic constants, 7 runs (8 atoms, 320 k-points): from 26 s (2 steps) to 69 s (4 steps) on 16 vCPUs, summing to 5.4 min.", "Together these used 92 vCPU-minutes."]}}